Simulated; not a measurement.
{"film": "amorphous In–Ga–Zn oxide (In:Ga:Zn = 5:1:6)", "defect": "one added H", "method": "Plane-wave PAW DFT in VASP 6.6.1, with the potentials In_d, Ga_d_GW, Zn, O and H, at 450 eV, in a periodic amorphous cell of about 72 metal atoms, made self-consistent at the one k-point (¼, ¼, ¼). Each run begins with a rough one in PBEsol, which in a charged cell gives a BRMIX warning, as it starts from neutral atoms. Every run is a single point at a structure that r²SCAN relaxed in our DFT code, in a cell that a learned potential had quenched. A defect's structure is a minimum from a search about one site. It needn't be the lowest there, nor its charge the stable one. The cell has one defect for about 100 O, and a uniform background cancels any charge. Its O are matched to the perfect film's by the least movement, which also names any vacant site, and a distance from the defect is from the nearest of that site and its H. r²SCAN and LAK are meta-GGAs, and HSE06 is a screened hybrid. A quadrupole coupling, as NMR sees it, is C_Q = eQV_zz/h, where V_zz is the largest principal value in size of the electric field gradient at the nucleus, with the atoms at rest and no spin. η is that tensor's asymmetry, from 0 to 1, and near 1 the sign of C_Q means little. Q is 2.85783 for ²H, −25.58 for ¹⁷O, 772 for ¹¹⁵In, 107 for ⁷¹Ga and 122 for ⁶⁷Zn, in mb (Pyykkö, Mol. Phys. 116, 1328, 2018), the last good to 8%. The cores are frozen, so their polarisation is left out. The atoms described are any H, any hydroxyl's O, the nearest metal to any H on metal and, where electrons are trapped, the nearby metal or pair of metals whose spheres gain most s electrons in r²SCAN. Beside an H, those must also match the metals that hold the electrons in our DFT code. If that leaves no O or no metal, the most changed one is added, which is that within 4 Å whose 1s level the defect moves most, up or down. In, Ga and Zn count as bonded to O within 2.65, 2.35 and 2.5 Å, and to H within 2.45, 2.2 and 2.25, and H to O within 1.3.", "film's_making": "The film is modelled by 7 cubic, periodic and stoichiometric cells of 162 atoms, with no surface and no hydrogen of their own. A learned potential cooled each from a melt, at 10 K/ps from 1,900 to 700 K, at no pressure. 1 more of this film's cells was dropped for beginning to crystallise. r²SCAN relaxed the cells to zero pressure, though a cube keeps a shear stress of about 1 GPa, and aged them: it put a vacancy (neutral, and +2) or a proton at each O, or a hydride beside each metal atom, relaxed, undid that and relaxed again, and kept any form that was over 0.04 eV lower with no O–O or metal–metal bond. A wider search can still find lower ones. A sputtered or ALD film isn't made so, and its structure may differ.", "known_errors": "Against PySCF's r²SCAN with all electrons in 11 small molecules, the gradients at In, Ga and Zn were on average 10 to 12% too small with the usual potentials, and 2 to 4% with semicore ones, which free the next s and p shells. With either they were about 4% too small at O, and 3% too large at H. In four cells of amorphous InGaZnO₄, semicore potentials raised In's by 10%, Ga's by 9% and Zn's by 4%. No value here is corrected for that. In five defects' cells with the usual potentials, a cutoff of 600 eV or four k-points moved an element's in r²SCAN by under 1% on average. No larger cell was tried, and no second code has repeated a film.", "lab_check": "Against seven measured couplings of Zn, Ga and O in crystalline oxides and hydroxides, r²SCAN's median miss was 20%, which misses our bar of 15%, LAK's 20% and HSE06's 18%. r²SCAN's were 20 to 26% too small at three Ga, 43% at the one Zn, and up to 17% too large at three O. With semicore potentials, which we tried afterwards, its median miss was 18%. We found none at In or H, or in a film.", "series": "Quadrupole couplings: added H atoms in amorphous In–Ga–Zn oxide (In:Ga:Zn = 5:1:6)", "cell": {"name": "cell 4, site 100", "atoms_with_no_defect": "In30 Ga6 Zn36 O90", "side_Å": 12.75, "film's_density_g/cm³": 6.14}, "charge": "−1", "hydrogen_is": "H on metal", "atoms_within_4_Å_of_the_defect_or_described_below,_by_their_numbers_in_this_cell,_xyz_in_Å": "H 162: 0.00 0.00 0.00; In 28: -0.93 0.18 1.59; Zn 46: -0.69 -0.04 -1.78; O 130: -1.31 -1.87 -1.16; O 153: 0.09 1.83 -1.81; O 150: -0.75 -1.91 1.97; O 137: -1.43 2.18 1.33; Zn 54: 1.28 -1.42 2.28; O 133: 1.64 2.49 0.52; O 76: 0.77 0.37 2.96; In 5: -0.28 3.13 -0.15; O 100: -3.02 -0.13 1.12; O 134: 2.92 -0.26 -1.44; In 7: -0.37 -3.24 0.28; O 161: -2.60 0.37 -2.05; O 149: 1.62 -2.79 0.88; Zn 40: -3.07 -1.21 -0.56; O 78: 3.02 -0.51 1.55; Zn 47: 2.91 -1.92 -0.35; In 11: 1.95 1.15 -2.70; In 25: 3.31 1.19 0.24; O 103: 0.31 -0.06 -3.64", "about_this_form": ["This form came from a search for H on metal, which usually isn't the lowest at this charge: in r²SCAN a hydroxyl beside a metal–metal bond is often lower."], "nuclei": [{"nucleus": "²H of atom 162", "is": "an H on metal", "neighbours_(and_how_many_O_each_metal_has)": "In at 1.85 Å (4 O), Zn at 1.91 Å (4 O); nearest O at 2.56 and 2.57 Å", "C_Q_MHz": {"r²SCAN": 0.047, "LAK": 0.049, "HSE06": 0.049}, "η": {"r²SCAN": 0.26, "LAK": 0.25, "HSE06": 0.28}}, {"nucleus": "¹⁷O of atom 150", "is": "the most changed O within 4 Å", "neighbours_(and_how_many_O_each_metal_has)": "Zn at 1.94 Å (4 O), Zn at 2.10 Å (5 O), In at 2.13 Å (4 O), In at 2.18 Å (5 O)", "from_the_defect_Å": 2.85, "in_the_perfect_film": "Zn at 1.99 Å (4 O), Zn at 2.10 Å (5 O), In at 2.10 Å (5 O), In at 2.19 Å (5 O)", "moved_from_there_Å": 0.08, "in_the_perfect_film_in_r²SCAN": {"C_Q_MHz": 2.95, "η": 0.16}, "C_Q_MHz": {"r²SCAN": 2.44, "LAK": 2.25, "HSE06": 2.57}, "η": {"r²SCAN": 0.17, "LAK": 0.13, "HSE06": 0.21}}, {"nucleus": "¹¹⁵In of atom 28", "is": "the nearest metal to an H on metal", "neighbours": "O at 2.08, 2.13, 2.16 and 2.20 Å; H at 1.85 Å; nearest metal Zn at 2.81 Å", "from_the_defect_Å": 1.85, "in_the_perfect_film": "O at 2.03, 2.10, 2.13, 2.15 and 2.21 Å; nearest metal Zn at 2.94 Å", "moved_from_there_Å": 0.58, "in_the_perfect_film_in_r²SCAN": {"C_Q_MHz": 382, "η": 0.46}, "C_Q_MHz": {"r²SCAN": -181, "LAK": -177, "HSE06": -190}, "η": {"r²SCAN": 0.47, "LAK": 0.46, "HSE06": 0.44}}], "other_atoms_within_4_Å": {"columns": "the atom (and its neighbours), its distance from the defect in Å, C_Q in MHz in the perfect film in r²SCAN, the same here in r²SCAN, LAK and HSE06, and η here in r²SCAN", "rows": ["Zn 46 (4 O and 1 H, was 4 O) 1.91 -19.7 -17.2 -17.7 -18.0 0.60", "O 130 (InZn3) 2.56 -1.62 -1.53 -1.45 -1.64 0.28", "O 153 (In2Zn2, was In2Zn) 2.57 4.37 3.45 3.29 3.55 0.75", "O 137 (In3) 2.93 3.48 2.03 1.87 2.20 0.49", "Zn 54 (5 O) 2.98 21.5 -19.4 -19.7 -19.7 0.90", "O 133 (In3Zn) 3.03 -3.71 -3.78 -3.60 -3.96 0.57", "O 76 (In2Zn2) 3.08 3.31 2.98 2.76 3.19 0.84", "In 5 (6 O) 3.15 -164 -182 -179 -192 0.55", "O 100 (In2GaZn) 3.22 3.06 -3.07 -2.94 -3.15 0.78", "O 134 (In2Zn2) 3.27 2.49 2.50 2.29 2.66 0.40", "In 7 (5 O) 3.27 93 -96 -95 -103 0.75", "O 161 (InZn3) 3.33 3.38 3.84 3.46 4.10 0.28", "O 149 (InZn3) 3.34 2.90 3.16 3.05 3.24 0.61", "Zn 40 (5 O) 3.35 -15.4 -16.2 -16.6 -16.7 0.97", "O 78 (In2Zn3) 3.44 1.45 1.58 1.53 1.65 0.75", "Zn 47 (5 O) 3.51 24.3 23.2 23.6 23.4 0.85", "In 11 (6 O) 3.52 176 145 144 154 0.90", "In 25 (6 O) 3.53 -132 -132 -132 -138 0.34", "O 103 (In2Zn2) 3.66 -2.00 2.55 2.36 2.67 0.41"]}, "run_times": ["r²SCAN ground state, with core levels and field gradients, in VASP, 2 runs (162 to 163 atoms): 506 to 558 s each on 16 vCPUs (AMD EPYC, Intel Xeon).", "LAK ground state, with core levels and field gradients, in VASP (163 atoms): 752 s on 16 vCPUs (AMD EPYC).", "HSE06 ground state, with core levels and field gradients, in VASP (163 atoms): 3,450 s on 16 vCPUs (AMD EPYC)."]}